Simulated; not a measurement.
{"formula": "C17H16OS", "space_group": "P-1", "property": "refractive index and optical absorption", "method": {"name": "r²SCAN+rVV10 by independent particles, moved to HSE06's gap, without excitons, local fields, phonons or spin–orbit coupling", "program": "dft", "known_error": "In our tests on three crystals of molecules or rare-gas atoms the refractive index was 6 to 9% too high, partly because their relaxed cells are denser than the measured ones."}, "notes": ["Local fields, which are strong in a molecule or a molecular ion, would lower the index most along its bonds, and can halve the birefringence, though they hardly changed a carbonate's.", "The onsets rest on HSE06's gap, which is too narrow in such crystals, and leave out excitons, which lower a real edge and so take back much of that error, or reverse it. In our two tests, that gap lay 0.3 and 0.4 eV above the measured edge of absorption.", "Coordinates of k are in the reciprocal axes of the conventional cell.", "The remaining notes are on the crystal's structure and ground state.", "In a crystal of molecules, the gap in r²SCAN+rVV10 was typically 35 to 45% narrower than by G₀W₀ in our tests."], "values": {"refractive_index_at_long_wavelengths": 1.78, "electronic_permittivity": 3.16, "refractive_index_at_589_nm": 1.82, "refractive_index_at_589_nm_by_polarisation": {"at 28° from c": 1.74, "at 47° from b": 1.78, "at 43° from a": 1.92}, "birefringence_at_long_wavelengths": 0.162, "birefringence_at_589_nm": 0.178, "abbe_number": 28, "onset_of_direct_absorption_at_1_per_μm_eV": 4.52, "onset_above_band_gap_eV": 0.1, "onset_of_direct_absorption_at_10_per_μm_eV": 5.25, "direct_absorption_at_589_nm_per_μm": 0, "efficiency_of_an_ideal_solar_cell_0.5_μm_thick_by_direct_absorption_percent": 0.0}, "structure": {"cell": {"a": 5.704, "b": 9.487, "c": 12.901, "alpha": 101.99, "beta": 94.59, "gamma": 105.69}, "sites": [["C", "2i", -0.0062, 0.4865, 0.3204], ["C", "2i", -0.0058, 0.9057, 0.7532], ["C", "2i", 0.0006, 0.2679, 0.9771], ["C", "2i", 0.0411, 0.3879, 0.0657], ["C", "2i", 0.053, 0.1106, 0.663], ["C", "2i", 0.0605, 0.6095, 0.4218], ["C", "2i", 0.0937, 0.4648, 0.7787], ["C", "2i", 0.1231, 0.3063, 0.5487], ["C", "2i", 0.1497, 0.5932, 0.8769], ["C", "2i", 0.1443, 0.0349, 0.7314], ["C", "2i", 0.1949, 0.945, 0.3815], ["C", "2i", 0.2327, 0.8346, 0.056], ["C", "2i", 0.2275, 0.2464, 0.6378], ["C", "2i", 0.2522, 0.1499, 0.2931], ["C", "2i", 0.3465, 0.0743, 0.3595], ["C", "2i", 0.383, 0.6964, 0.9106], ["C", "2i", 0.4244, 0.8158, 0.9998], ["H", "2i", 0.0529, 0.6292, 0.2086], ["H", "2i", 0.0394, 0.2148, 0.4779], ["H", "2i", 0.0695, 0.8482, 0.8059], ["H", "2i", 0.1541, 0.6069, 0.6667], ["H", "2i", 0.1552, 0.4477, 0.3072], ["H", "2i", 0.1503, 0.2568, 0.9323], ["H", "2i", 0.2213, 0.4704, 0.0889], ["H", "2i", 0.2641, 0.9279, 0.1254], ["H", "2i", 0.278, 0.3859, 0.5265], ["H", "2i", 0.2709, 0.8902, 0.4358], ["H", "2i", 0.3362, 0.0783, 0.7674], ["H", "2i", 0.3699, 0.2527, 0.2789], ["H", "2i", 0.3895, 0.2154, 0.6129], ["H", "2i", 0.3929, 0.1053, 0.9752], ["H", "2i", 0.5349, 0.6832, 0.8681], ["H", "2i", 0.5375, 0.1186, 0.396], ["O", "2i", 0.254, 0.6359, 0.4803], ["S", "2i", 0.3616, 0.3984, 0.7581]], "relaxed_in": "r²SCAN+rVV10", "starting_structure": "a measured one from the Crystallography Open Database"}, "ground_state": {"method": "r²SCAN+rVV10", "program": "dft", "energy_above_hull_meV_per_atom": 154, "magnetic_order": "none"}, "notes_on_the_results": {"notes": ["Every transition is moved up by 0.95 eV, which makes the least direct gap 4.42 eV, as in HSE06. That is also its band gap.", "The transition across r²SCAN+rVV10's least direct gap, at the zone-boundary point k = (0.5, −0.5, 0), is forbidden or nearly so: its Kane energy 2|p|²/m is under 0.01 eV. The first transition at that point whose mean Kane energy is 1 eV or more lies 0.98 eV higher.", "Some polarisation reaches 1 per μm at 4.47 eV, and at 4.99 eV all of them do, a spread of 0.53 eV. The first polarisation lies at 59° from a and the last at 14° from a, 67° apart.", "Up to 11 eV, the mean ε₂, smoothed by 0.1 eV, has peaks of 6.7 at 6.2 eV and 2.1 at 8.4 eV.", "The remaining notes are on the crystal's structure and ground state.", "Its volume ends 7% smaller than in the measured structure from which it began. The calculation leaves out thermal and zero-point expansion."]}, "run_times": {"this_property": ["HSE06 single point with band energies (70 atoms, 12 k-points, bands at 4 k-points): 24 s on 32 vCPUs (AMD EPYC).", "r²SCAN+rVV10 single point with independent-particle optics (70 atoms, 30 k-points, 258 bands, k·p interpolation between the k-points): 75 s on 16 vCPUs (Intel Xeon).", "r²SCAN+rVV10 single point with independent-particle optics (70 atoms, 30 k-points, 1 k-point for the optics, 96 empty bands): 38 s on 16 vCPUs (Intel Xeon).", "Together these used 43 vCPU-minutes."]}}